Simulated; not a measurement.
{"formula": "SiAs4Se8", "space_group": "F-43m", "property": "effective masses", "method": {"name": "r²SCAN+rVV10 without spin–orbit coupling or phonons, as the bare bands' conductivity masses, averaged over each edge's carriers at 300 K", "program": "The DFT code and BoltzTraP2 26.3.1", "known_error": "In our tests against HSE06 with spin–orbit coupling, r²SCAN's mean masses were 8% off for the electrons of 12 semiconductors and 13% off for the holes of nine, which were mostly too light."}, "notes": ["The distance to the next band is the least at one k-point, among the states within 0.1 eV of the edge.", "Spin–orbit coupling splits a degenerate valence top, and in our tests on nine cubic crystals made the holes' density-of-states mass 1.8 times lighter."], "caution": "The crystal's structure or ground state is in some doubt; see the notes after the results.", "values": {"electron_mass_mₑ": 0.23, "electron_density_of_states_mass_mₑ": 0.57, "effective_density_of_conduction_states_at_300_K_per_cm3": 1.1e+19, "conduction_bottom_at": "L", "distance_to_the_next_conduction_band_eV": 1.01, "hole_mass_mₑ": 0.54, "hole_density_of_states_mass_mₑ": 2.5, "effective_density_of_valence_states_at_300_K_per_cm3": 9.8e+19, "valence_top_at": "X", "distance_to_the_next_valence_band_eV": 0.0}, "structure": {"cell": {"a": 10.911}, "sites": [["Si", "4a", 0, 0, 0], ["As", "16e", 0.3853, 0.3853, 0.3853], ["Se", "16e", 0.1207, 0.1207, 0.1207], ["Se", "16e", 0.6193, 0.6193, 0.6193]], "relaxed_in": "r²SCAN+rVV10", "starting_structure": "a calculated one from the Open Quantum Materials Database"}, "ground_state": {"method": "r²SCAN+rVV10", "program": "dft", "energy_above_hull_meV_per_atom": 49, "magnetic_order": "none"}, "notes_on_the_results": {"notes": ["Two bands meet at the valence top.", "The remaining notes are on the crystal's structure and ground state.", "At its size, the gap in r²SCAN+rVV10 is typically 20 to 40% too narrow, by our tests, and can be under half the real one."]}, "run_times": {"this_property": ["r²SCAN+rVV10 single point with band energies (13 atoms, 4×4×4 k-mesh, bands at 16 k-points): 20 s on 4 vCPUs (Intel Xeon).", "r²SCAN+rVV10 single point with band energies, 5 runs (13 atoms, 4×4×4 k-mesh): from 16 s (bands at 91 k-points) to 85 s (bands at 320 k-points) on 16 vCPUs, summing to 4.4 min.", "BoltzTraP2, band interpolation and Boltzmann transport (13 atoms, 3 bands, 406 irreducible k-points): 8 s on 4 vCPUs (Intel Xeon).", "Together these used 73 vCPU-minutes."]}}